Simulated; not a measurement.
{"formula": "Sc7Sb", "space_group": "Fm-3m", "property": "orbital make-up of the electronic states", "method": {"name": "r²SCAN, with Löwdin's projections of the states", "program": "our DFT code", "known_error": "In our tests on 61 crystals, our DFT code and VASP agreed within 0.05 eV on a centre and 1 point on a share nine times in ten, but another choice of orbitals often changes a share by 10 to 60% of itself, and typically moves a centre by 0.1 eV, or by 0.3 for an early metal's d and 0.7 for a metal's p."}, "notes": ["Our DFT code projects the states on free atoms' orbitals, made orthogonal by Löwdin's method, and our own script averages over energy, so counts and shares are approximate.", "A shell's centre is the mean energy of the middle 80% of its filled states, over all its element's atoms, and its marks are the means around their 10% and 90% points. Its count includes its share of the bonds, so a formally empty shell has one too.", "Energies are from the Fermi level, and states are counted down to −17 eV. A shell may have gaps between its marks, so its centre is a mean and needn't be a level. Weight in a distant band can pull a mark far out, and the centre too.", "Densities of states are of both spins, and are converged to about 5%, except beside narrow peaks and in dips. Those at the Fermi level are averaged over about 0.1 eV, so beside a steep edge they take in its tail.", "The rest of the states lies in shells that aren't named, such as most elements' outer s, or in no orbital, as between the atoms. Most metals' empty p shells aren't projected on, so their neighbours' counts and shares take in part of that weight.", "The d shell of Sc is wide enough to take in part of the neighbours' states, so its weight in the filled states and at the Fermi level can be too high.", "These states are calculated without spin–orbit coupling, which would split Sb 5p.", "The remaining notes are on the crystal's structure and ground state.", "r²SCAN can give a metal moments that are too large, or that the real one lacks, and can choose the wrong order."], "caution": "The crystal's structure or ground state is in some doubt; see the notes after the results.", "values": {"filled_shells": {"Sc 3d": {"electrons_per_atom": 1.9, "centre_eV": -0.96, "lower_mark_eV": -2.8, "upper_mark_eV": -0.2}, "Sb 5s": {"electrons_per_atom": 1.6, "centre_eV": -10.01, "lower_mark_eV": -10.1, "upper_mark_eV": -7.9}, "Sb 5p": {"electrons_per_atom": 4.0, "centre_eV": -3.43, "lower_mark_eV": -4.6, "upper_mark_eV": -1.5}}, "states_at_the_fermi_level_per_eV_per_atom": 0.97, "mean_states_per_eV_per_atom_in_ranges_from_the_fermi_level": {"−1.5 to 0 eV": 1.03, "−0.3 to 0 eV": 0.93, "0 to 0.3 eV": 1.09, "0 to 1.5 eV": 1.3}, "shares_at_the_fermi_level_percent": {"Sc 3d": 87, "Sb 5p": 1, "the rest": 12}, "states_at_the_fermi_level_per_eV_per_atom_of_its_element": {"Sc 3d": 0.97, "Sb 5s": 0.003, "Sb 5p": 0.075}}, "structure": {"cell": {"a": 9.15}, "sites": [["Sc", "4a", 0, 0, 0], ["Sc", "24d", 0, 0.25, 0.25], ["Sb", "4b", 0.5, 0.5, 0.5]], "relaxed_in": "r²SCAN", "starting_structure": "a calculated one from the Alexandria database"}, "ground_state": {"method": "r²SCAN", "program": "our DFT code", "energy_above_hull_meV_per_atom": 126, "magnetic_order": "ferromagnetic", "kind_of_order_is_decided_in_this_method": false}, "notes_on_the_results": {"notes": ["Within 1.5 eV of the Fermi level the density of states, per eV and atom and averaged over about 0.1 eV, is highest (1.89) at +0.50 eV. It stays above half of that from −0.08 to +1.28 eV. Within 1.5 eV of the Fermi level it is lowest (0.53) at −1.30 eV.", "The remaining notes are on the crystal's structure and ground state.", "The magnetic order is undecided, since the lowest states are too close to rank with confidence."]}, "run_times": {"this_property": ["Our DFT code, r²SCAN single point with density of states (8 atoms, 7×7×7 k-mesh, 13×13×13 k-mesh for the density of states, spin-polarised): 17 s on 16 vCPUs (AMD EPYC)."]}}